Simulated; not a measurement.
{"formula": "Pd5Cu2Zn2", "space_group": "Cm", "property": "Bader charges", "method": {"name": "r²SCAN, with Bader's analysis of the density", "program": "our DFT code", "known_error": "In our tests on over 100 crystals, our DFT code's and VASP's mean charges of an element differed by 0.01 e in the median, and by about 0.3 e at most, in perchlorates, where our DFT code's match a calculation with all the electrons."}, "notes": ["Sites are numbered by element in the order of the structure's list, and are given only where an element's atoms differ by 0.05 e or more.", "A Bader charge is not an oxidation state: in a salt it's usually smaller, and in an alloy it also counts how the atoms share the space.", "Our own script averages the atoms' charges, and gives any maximum of the density on a bond between two like atoms of a non-metal or metalloid to those atoms.", "Electrons between the atoms, as in an electride, count as an atom's unless the density has a maximum there."], "structure": {"cell": {"a": 8.413, "b": 3.869, "c": 8.047, "beta": 107.67}, "sites": [["Pd", "2a", 0, 0, 0], ["Pd", "2a", 0.0123, 0, 0.3484], ["Pd", "2a", 0.3105, 0, 0.7849], ["Pd", "2a", 0.3479, 0, 0.4627], ["Pd", "2a", 0.6774, 0, 0.2234], ["Cu", "2a", 0.3424, 0, 0.1234], ["Cu", "2a", 0.9911, 0, 0.6756], ["Zn", "2a", 0.659, 0, 0.899], ["Zn", "2a", 0.6706, 0, 0.5553]], "relaxed_in": "r²SCAN", "starting_structure": "a calculated one from the Alexandria database"}, "values": {"mean_charges_e": {"Pd": -0.27, "Cu": 0.2, "Zn": 0.48}, "charges_of_unlike_sites_e": {"Pd1": -0.29, "Pd2": -0.2, "Pd3": -0.38, "Pd4": -0.27, "Pd5": -0.22, "Cu1": 0.24, "Cu2": 0.16}, "mean_basin_volumes_Å3": {"Pd": 15.8, "Cu": 11.6, "Zn": 11.4}}, "ground_state": {"method": "r²SCAN", "program": "our DFT code", "energy_above_hull_meV_per_atom": 90, "magnetic_order": "none"}, "run_times": {"this_property": ["Our DFT code, r²SCAN single point with Bader charges (9 atoms, 768 k-points): 35 s on 16 vCPUs (AMD EPYC)."]}}